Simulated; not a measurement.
{"formula": "Hf3Ge2", "space_group": "P4/mbm", "property": "relaxed structure and ground state", "method": {"name": "vdW-DF3-opt2", "program": "VASP 6.6.1", "in_general": "The crystal is relaxed with density functional theory in VASP, a plane-wave PAW code, using vdW-DF3-opt2, a nonlocal van der Waals functional, with spin. DFT starts from a learned potential's guess (PET-MAD or PET-OMat) where that lies near the starting structure, and from the starting structure too where the guess goes far. A few collinear magnetic orders are tried wherever a moment survives, and the relaxation keeps the starting symmetry unless such an order lowers it. All this is at 0 K, for perfectly ordered crystals, without zero-point energy, spin–orbit coupling or a Hubbard U. VASP gives the energies, forces and stresses, and our own optimiser moves the atoms and the cell, with the stress corrected for the finite cutoff."}, "structure": {"cell": {"a": 7.111, "c": 3.669}, "sites": [["Hf", "2a", 0, 0, 0], ["Hf", "4h", 0.1701, 0.6701, 0.5], ["Ge", "4g", 0.3688, 0.8688, 0]], "relaxed_in": "vdW-DF3-opt2", "starting_structure": "a calculated one from the Materials Project", "before_relaxation": {"space_group": "P4/mbm", "cell": {"a": 7.1, "c": 3.701}, "sites": [["Hf", "2a", 0, 0, 0], ["Hf", "4h", 0.17, 0.67, 0.5], ["Ge", "4g", 0.3695, 0.8695, 0]]}}, "values": {"volume_Å3_per_atom": 18.55, "density_g_per_cm3": 12.19, "formation_energy_eV_per_atom": -0.714, "band_gap_eV": 0.0, "magnetic_order": "none"}, "notes_on_the_results": {"notes": ["Relaxed Hf₃Ge₂: space group P4/mbm, 10 atoms in the primitive cell, 18.55 Å³ per atom, 12.19 g/cm³", "Neighbours: Hf1 has 4 Ge at 2.78 Å and 10 Hf (8 at 3.21 and 2 at 3.67 Å). Hf2 has 6 Ge (2 at 2.71 and 4 at 2.83 Å) and 5 Hf (4 at 3.21 and 1 at 3.42 Å). Ge has 1 Ge at 2.64 Å and 8 Hf (2 at 2.71, 2 at 2.78 and 4 at 2.83 Å).", "Formation energy: −0.714 eV per atom, from hcp Hf (space group P6_3/mmc) and Ge (space group Fd-3m).", "Magnetism: no moments. No lower state came from starting with parallel spins.", "Band gap (vdW-DF3-opt2): none, so it is a metal. The density of states at the Fermi level, averaged over about 0.1 eV, is 0.71 per eV per atom."]}, "run_times": {"this_calculation": ["VASP, vdW-DF3-opt2 single point, 4 runs (10 atoms): from 61 s (24 k-points, spin-polarised, light settings) to 7.2 min (160 k-points, spin-polarised, light settings) on 16 vCPUs (AMD EPYC), summing to 12 min.", "The learned potential PET-OMat, finite-difference Hessian to precondition DFT's relaxation (10 atoms): 11 s on 4 vCPUs (AMD EPYC).", "VASP, vdW-DF3-opt2 relaxation (10 atoms, 108 k-points, 4 steps): 4.3 min on 16 vCPUs (Intel Xeon).", "VASP, vdW-DF3-opt2 single point with band energies (10 atoms, 224 k-points, bands at 74 k-points): 7.8 min on 16 vCPUs (AMD EPYC).", "Together these used 6.5 vCPU-hours."]}}